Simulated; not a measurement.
{"formula": "CrPuO3", "space_group": "Pnma", "property": "band gap", "method": {"name": "HSE06, without phonons or spin–orbit coupling", "program": "dft", "known_error": "We have no test on such magnets, and in our tests on four magnetic dioxides of actinides HSE06 missed the measured gap by 0.3 eV on average."}, "notes": ["HSE06 can hold up moments and open a false gap in a compound that is really a metal, as many with one d electron or a mixed valence are.", "Excitations within a partly filled d shell can absorb light far below this gap.", "Spin–orbit coupling, which is left out, splits a partly filled f shell, and may change this gap markedly.", "The remaining notes are on the crystal's structure and ground state.", "A partly filled 5f shell has several states in r²SCAN, and a calculation can end in one that is up to 0.1 eV per atom above the lowest, with another gap and another ranking of the magnetic orders.", "r²SCAN puts the filled 5f levels of plutonium too high and the empty ones too low, so the real gap may be much wider than r²SCAN's, as it was by 1.5 to 2 eV in our tests of three dioxides.", "r²SCAN+U can choose the wrong magnetic order, or give one to a crystal that really has none."], "caution": "The crystal's structure or ground state is in some doubt; see the notes after the results.", "values": {"band_gap_eV": 2.6, "gap_type": "direct", "valence_top_at": "Γ", "conduction_bottom_at": "Γ", "least_direct_gap_eV": 2.6, "band_gap_with_spin_orbit_eV": null, "sizes_of_the_largest_moments_within_atomic_spheres_μB": {"Pu": 4.43, "Cr": 2.41}}, "structure": {"cell": {"a": 5.468, "b": 7.697, "c": 5.447}, "sites": [["Cr", "4a", 0, 0, 0], ["Pu", "4c", 0.0332, 0.25, 0.497], ["O", "4c", 0.4845, 0.25, 0.5715], ["O", "8d", 0.2013, 0.535, 0.7013]], "relaxed_in": "r²SCAN+U (U = 1 eV on Cr)", "starting_structure": "a calculated one from the Open Quantum Materials Database"}, "ground_state": {"method": "r²SCAN+U", "program": "dft", "energy_above_hull_meV_per_atom": 0, "band_gap_eV": 0.36, "band_gap_with_spin_orbit_eV": 0.28, "magnetic_order": "ferrimagnetic", "kind_of_order_is_decided_in_this_method": false}, "notes_on_the_results": {"notes": ["Both edges belong to the majority spin.", "HSE06 with spin–orbit coupling isn't set up here for magnets. The change that the coupling makes in r²SCAN+U would leave a gap of 2.52 eV, but what it does to this partly filled shell there needn't hold in HSE06.", "The remaining notes are on the crystal's structure and ground state.", "The lowest calculated mixture of competing phases rests on the fitted energy of Cr, with which that metal's compounds are usually off by 0.1 eV for each of its atoms, and seldom by over 0.3. Alloys and other metal-rich compounds of Cr are left out in r²SCAN+U, and one of them might lower the mixture.", "The ground state's moments on plutonium are the spins alone, without the orbital moments that spin–orbit coupling brings. The real moments on plutonium, and their order, may be quite different, or they may vanish.", "The magnetic order is undecided, since the lowest states are too close to rank with confidence.", "The gap depends on the order: in r²SCAN+U and on the same k-points, another state, with opposed spins and no net moment, has a gap that is 0.30 eV wider."]}, "run_times": {"this_property": ["HSE06 single point with band energies, 2 runs (20 atoms, 36 k-points, bands at 6 k-points, spin-polarised): 8.3 to 9.7 min each on 16 vCPUs (AMD EPYC).", "PBEsol+U single point, 2 runs (20 atoms, 12 k-points, spin-polarised): 15 to 23 s each on 4 vCPUs (AMD EPYC).", "PBEsol+U search for the lowest filling of the orbitals (20 atoms, 12 k-points, spin-polarised, light settings): 2.0 min on 4 vCPUs (AMD EPYC).", "Together these used 5.0 vCPU-hours."]}}